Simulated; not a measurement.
{"formula": "Co2NiPt3", "space_group": "Cmmm", "property": "magnetic moments under pressure", "method": {"name": "r²SCAN, from cells of slightly less and more volume with the shape and atoms relaxed, at 0 K", "program": "dft", "known_error": "In our tests of r²SCAN on three strongly magnetic metals, the net moment's fall with pressure was within 12% of the measured one in two of them, but three times too small in YFe₂, and in 29 crystals whose d ln m/d ln V was 1 or more, another meta-GGA found no magnetic order in half, and typically differed by a factor of two in the rest."}, "notes": ["The values leave out spin–orbit coupling.", "The remaining notes are on the crystal's structure and ground state.", "r²SCAN puts the magnetic metals Cr, Fe and Co too low in energy beside many of their compounds, so one that has been made can seem unstable, most of all where that element is among its competing phases.", "r²SCAN can give a metal moments that are too large, or that the real one lacks, and can choose the wrong order."], "values": {"log_moment_slope_with_log_volume": 0.42, "hydrostatic_bulk_modulus_GPa": 227}, "structure": {"cell": {"a": 3.806, "b": 11.413, "c": 7.337}, "sites": [["Co", "2a", 0, 0, 0], ["Co", "2d", 0, 0, 0.5], ["Co", "4i", 0, 0.3336, 0], ["Ni", "4j", 0, 0.3349, 0.5], ["Pt", "4l", 0, 0.5, 0.2499], ["Pt", "8n", 0, 0.167, 0.251]], "relaxed_in": "r²SCAN", "starting_structure": "a calculated one from the Alexandria database"}, "ground_state": {"method": "r²SCAN", "program": "dft", "energy_above_hull_meV_per_atom": 1, "magnetic_order": "ferromagnetic"}, "notes_on_the_results": {"notes": ["With 2% less and more volume (steps of 0.02 in ln V), and the shape and atoms relaxed, in the same magnetic order, the pressure changes by +4.79 and −4.30 GPa, which is a bulk modulus of 227 GPa. Each 1% of volume changes a by 0.29%, b by 0.30% and c by 0.41%.", "The integral of the spin density's size, which is 1.17 μB per atom, changes by −0.87% when squeezed and by +0.82% when stretched, so d ln m/d ln V is 0.42. The net moment changes by −0.049 and +0.048 μB per formula unit."]}, "run_times": {"this_property": ["r²SCAN relaxation in a fixed cell, 6 runs (12 atoms, 540 k-points, spin-polarised): from 42 s to 1.8 min (both of those: 3 steps) on 16 vCPUs (Intel Xeon), summing to 6.7 min."]}}